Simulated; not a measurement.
{"formula": "EuScIn6", "space_group": "P4/mmm", "property": "relaxed structure and formation energy", "method": {"name": "r²SCAN", "program": "dft", "known_error": "On alloys and other crystals with few anions or none in our tests, it missed measured formation enthalpies by 0.05 eV per atom and volumes by 1.5% on average. Its competing phases and elements may have used any of our builds. Put on one zero, their energies agreed within 0.13 meV per atom in nine of ten, but about one magnetic run in fifty ended in another state."}, "notes": ["A learned potential took the relaxation's first steps, and DFT finished it. No distortion of lower symmetry was looked for, except any that an order of spins or orbitals brings, so the crystal may be unstable against one.", "The hull is built from a list of measured and predicted phases of these elements, in the same method. Most of those were relaxed by a learned potential and then loosely by DFT, which in a few left the potential's cell as it was.", "In our tests the cohesive energies of 22 transition metals missed by 0.4 eV per atom on average, and a compound carries its elements' errors in proportion.", "The states at the Fermi level are averaged over about 0.1 eV.", "A label such as In1 counts that element's sites, in the structure's order.", "Our list of phases has no other structure of this formula, so none was compared.", "r²SCAN puts Eu's filled 4f levels too high, which narrows the gap of a compound of divalent Eu or closes it, and its volume can be 5% too small.", "r²SCAN can choose the wrong magnetic order in a metal."], "structure": {"cell": {"a": 4.6, "c": 9.161}, "sites": [["Eu", "1a", 0, 0, 0], ["Sc", "1b", 0, 0, 0.5], ["In", "1c", 0.5, 0.5, 0], ["In", "1d", 0.5, 0.5, 0.5], ["In", "4i", 0, 0.5, 0.2606]], "relaxed_in": "r²SCAN", "before_relaxation": {"source": "a guess, made by putting other elements into another crystal's structure, and relaxing or resizing it with learned potentials", "space_group": "P4/mmm", "cell": {"a": 4.617, "c": 9.143}, "sites": [["Eu", "1a", 0, 0, 0], ["Sc", "1b", 0, 0, 0.5], ["In", "1c", 0.5, 0.5, 0], ["In", "1d", 0.5, 0.5, 0.5], ["In", "4i", 0, 0.5, 0.2609]]}}, "values": {"formation_energy_eV_per_atom": -0.449, "energy_above_hull_meV_per_atom": 0, "cohesive_energy_eV_per_atom": 3.02, "band_gap_eV": 0.0, "states_at_fermi_level_per_eV_per_atom": 0.47, "unenhanced_sommerfeld_coefficient_mJ_per_K2_per_mol_of_atoms": 1.11, "density_g_per_cm3": 7.59, "volume_Å3_per_atom": 24.23, "magnetic_order": "antiferromagnetic", "kind_of_order_is_decided_in_this_method": true, "net_moment_μB_per_formula_unit": 0.0, "dimensions_of_bonding": 3, "is_polar": false, "nearest_neighbours_Å": {"In–In": 3.18, "Sc–In": 3.18, "Eu–In": 3.25}, "neighbours": {"Eu": "12 In (4 at 3.25 and 8 at 3.32 Å) [cuboctahedron]", "Sc": "12 In (8 at 3.18 and 4 at 3.25 Å) [cuboctahedron]", "In1": "4 Eu at 3.25 Å and 8 In at 3.32 Å [cuboctahedron]", "In2": "8 In at 3.18 Å and 4 Sc at 3.25 Å [cuboctahedron]", "In3": "2 Sc at 3.18 Å, 8 In (2 at 3.18, 4 at 3.25 and 2 at 3.32 Å) and 2 Eu at 3.32 Å [cuboctahedron]"}, "lowest_mixture_of_other_formulas": [{"formula": "EuSc2In9", "space_group": "P4/mmm", "share_of_atoms": 0.75, "formation_energy_eV_per_atom": -0.429, "structure_is_by_analogy": true}, {"formula": "EuIn4", "space_group": "C2/m", "share_of_atoms": 0.156, "formation_energy_eV_per_atom": -0.405, "structure_is_from": "the Materials Project"}, {"formula": "EuIn2", "space_group": "P6_3/mmc", "share_of_atoms": 0.094, "formation_energy_eV_per_atom": -0.647, "structure_is_from": "the Materials Project"}], "energy_above_that_mixture_meV_per_atom": -3}, "notes_on_the_results": {"notes": ["The formation energy is relative to distorted bcc Eu (antiferromagnetic in r²SCAN), hcp Sc (ferromagnetic in r²SCAN, unlike the real metal; the moments lower that metal by about 40 meV per Sc atom) and tetragonal In.", "The relaxed crystal is itself among the listed phases, one built by analogy with a form of LaYIn₆."]}, "run_times": {"relaxation_and_ground_state": ["The learned potential PET-OMat, first guess at the structure, which DFT may not use (8 atoms): 10 s on 4 vCPUs (AMD EPYC).", "r²SCAN single point, 9 runs (spin-polarised): from 12 s (8 atoms, 75 k-points) to 36 s (8 atoms, 486 k-points) on 4 vCPUs (Intel Xeon), summing to 3.3 min.", "r²SCAN single point, 3 runs (16 atoms, spin-polarised): from 14 s (96 k-points, light settings) to 27 s (243 k-points) on 16 vCPUs (Intel Xeon), summing to 60 s.", "r²SCAN relaxation, 2 runs (spin-polarised): 19 s (8 atoms, 192 k-points, 5 steps) and 51 s (16 atoms, 243 k-points, 4 steps) on 16 vCPUs (Intel Xeon).", "r²SCAN single point with band energies (16 atoms, 243 k-points, bands at 65 k-points, spin-polarised): 32 s on 16 vCPUs (Intel Xeon).", "Together these used 57 vCPU-minutes."]}}